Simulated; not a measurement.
{"formula": "Sr2Ag3ZnGa4", "space_group": "P-4m2", "property": "Bader charges", "method": {"name": "r²SCAN, with Bader's analysis of the density", "program": "our DFT code", "known_error": "In our tests on over 100 crystals, our DFT code's and VASP's mean charges of an element differed by 0.01 e in the median, and by about 0.3 e at most, in perchlorates, where our DFT code's match a calculation with all the electrons."}, "notes": ["Sites are numbered by element in the order of the structure's list, and are given only where an element's atoms differ by 0.05 e or more.", "A Bader charge is not an oxidation state: in a salt it's usually smaller, and in an alloy it also counts how the atoms share the space.", "Our own script averages the atoms' charges, and gives any maximum of the density on a bond between two like atoms of a non-metal or metalloid to those atoms.", "Electrons between the atoms, as in an electride, count as an atom's unless the density has a maximum there."], "values": {"mean_charges_e": {"Sr": 1.4, "Ag": -0.69, "Zn": -0.17, "Ga": -0.14}, "charges_of_unlike_sites_e": {"Ag1": -0.58, "Ag2": -0.75, "Ga1": -0.02, "Ga2": -0.02, "Ga3": -0.26}, "mean_basin_volumes_Å3": {"Sr": 19.5, "Ag": 24.4, "Zn": 19.2, "Ga": 20.9}}, "structure": {"cell": {"a": 4.442, "c": 10.884}, "sites": [["Sr", "2g", 0, 0.5, 0.2471], ["Ag", "1a", 0, 0, 0], ["Ag", "2g", 0, 0.5, 0.6341], ["Zn", "1b", 0.5, 0.5, 0], ["Ga", "1c", 0.5, 0.5, 0.5], ["Ga", "1d", 0, 0, 0.5], ["Ga", "2g", 0, 0.5, 0.8741]], "relaxed_in": "r²SCAN", "starting_structure": "a calculated one from the Alexandria database"}, "ground_state": {"method": "r²SCAN", "program": "our DFT code", "energy_above_hull_meV_per_atom": 51, "magnetic_order": "none"}, "run_times": {"this_property": ["Our DFT code, r²SCAN single point with Bader charges (10 atoms, 384 k-points): 35 s on 4 vCPUs (AMD EPYC)."]}}